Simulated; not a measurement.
{"formula": "Mg30NiNbO32", "space_group": "P4/mmm", "property": "orbital make-up of the electronic states", "method": {"name": "r²SCAN+U (U = 2.4 eV on Ni), with Löwdin's projections of the states", "program": "our DFT code", "known_error": "In our tests on eleven compounds of Cr to Ni, VASP's U, which acts on other orbitals than our DFT code's, gave the d states 1 to 9 points more of the valence edge, in one made the lowest empty state another band's, and moved the d states' centre up by up to 0.4 eV and the anion's p down by up to 0.6 in the five where those were compared, while another choice of orbitals often changes a share by 10 to 60% of itself."}, "notes": ["Our DFT code projects the states on free atoms' orbitals, made orthogonal by Löwdin's method, and our own script averages over energy, so counts and shares are approximate.", "A shell's centre is the mean energy of the middle 80% of its filled states, over all its element's atoms, and its marks are the means around their 10% and 90% points. Its count includes its share of the bonds, so a formally empty shell has one too.", "What a shell has below the lowest energy that is counted, as in the 2s bands of N, O and F, is left out, so its count can be short.", "Energies are from the valence-band top, and states are counted down to −12 eV. A shell may have gaps between its marks, so its centre is a mean and needn't be a level. Weight in a distant band can pull a mark far out, and the centre too.", "The U lowers the filled states of the shell that it acts on and raises the empty ones, so these figures depend on its size.", "The shares of the highest filled and the lowest empty state are means over any states that are degenerate with them. Those within 0.3 eV can differ, since a flatter band nearby can outweigh that state.", "The rest of the states lies in shells that aren't named, such as most elements' outer s, or in no orbital, as between the atoms. Most metals' empty p shells aren't projected on, so their neighbours' counts and shares take in part of that weight.", "The remaining notes are on the crystal's structure and ground state.", "r²SCAN+U can choose the wrong magnetic order, or give one to a crystal that really has none."], "caution": "The crystal's structure or ground state is in some doubt; see the notes after the results.", "structure": {"cell": {"a": 8.444, "c": 8.445}, "sites": [["Mg", "1a", 0, 0, 0], ["Mg", "1c", 0.5, 0.5, 0], ["Mg", "2e", 0, 0.5, 0.5], ["Mg", "2f", 0, 0.5, 0], ["Mg", "4j", 0.2497, 0.2497, 0], ["Mg", "4k", 0.2474, 0.2474, 0.5], ["Mg", "8s", 0.2493, 0, 0.2504], ["Mg", "8t", 0.2479, 0.5, 0.2481], ["Ni", "1b", 0, 0, 0.5], ["Nb", "1d", 0.5, 0.5, 0.5], ["O", "2g", 0, 0, 0.2484], ["O", "2h", 0.5, 0.5, 0.2375], ["O", "4i", 0, 0.5, 0.2485], ["O", "4l", 0.2494, 0, 0], ["O", "4m", 0.2495, 0, 0.5], ["O", "4n", 0.2483, 0.5, 0], ["O", "4o", 0.2374, 0.5, 0.5], ["O", "8r", 0.25, 0.25, 0.2504]], "relaxed_in": "r²SCAN+U (U = 2.4 eV on Ni)", "starting_structure": "a calculated one from the Alexandria database"}, "values": {"filled_shells": {"Ni 3d": {"electrons_per_atom": 8.2, "centre_eV": -6.03, "lower_mark_eV": -8.4, "upper_mark_eV": -4.1}, "Nb 4d": {"electrons_per_atom": 3.9, "centre_eV": -2.25, "lower_mark_eV": -7.8, "upper_mark_eV": 0.0}, "O 2p": {"electrons_per_atom": 5.5, "centre_eV": -5.9, "lower_mark_eV": -7.9, "upper_mark_eV": -4.6}}, "shares_within_0.3_eV_of_the_valence_band_top_percent": {"Nb 4d": 80, "O 2p": 17, "the rest": 3}, "shares_within_0.3_eV_of_the_conduction_band_bottom_percent": {"Ni 3d": 83, "O 2p": 13, "the rest": 4}, "shares_of_the_highest_filled_state_percent": {"Nb 4d": 80, "O 2p": 17, "the rest": 3}, "shares_of_the_lowest_empty_state_percent": {"Ni 3d": 83, "O 2p": 12, "the rest": 4}, "other_spins_edge_below_the_valence_band_top_eV": 3.61, "other_spins_edge_above_the_conduction_band_bottom_eV": 0.74, "top_and_bottom_have_opposite_spins": false}, "ground_state": {"method": "r²SCAN+U", "program": "our DFT code", "energy_above_hull_meV_per_atom": 74, "magnetic_order": "ferrimagnetic", "kind_of_order_is_decided_in_this_method": false}, "notes_on_the_results": {"notes": ["The remaining notes are on the crystal's structure and ground state.", "The lowest calculated mixture of competing phases rests on the fitted energy of Ni, with which that metal's compounds are usually off by 0.1 eV for each of its atoms, and seldom by over 0.3. Alloys and other metal-rich compounds of Ni are left out in r²SCAN+U, and one of them might lower the mixture.", "The magnetic order is undecided, since the lowest states are too close to rank with confidence.", "The crystal has moments on Nb, which has no U, and in our tests on such compounds the gap in r²SCAN+U was typically a third of HSE06's."]}, "run_times": {"this_property": ["Our DFT code, r²SCAN+U single point with density of states (64 atoms, 4×4×4 k-mesh, 7×7×7 k-mesh for the density of states, spin-polarised): 4.9 min on 16 vCPUs (Intel Xeon)."]}}